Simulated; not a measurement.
{"step": "Mo((CH3)3CN)2Cl2* → Mo((CH3)3CN)Cl2* + (CH3)3CN*", "covered_by": "(CH3)3CN*, 4 in the cell, or 2.3 a nm²", "face": "Mo(110)", "about": "Part of a network of reactions for the thermal atomic layer deposition of Mo on itself. The slab was cut from the crystal at rev-vdW-DF2's lattice (a = 3.149 Å), and is 6.7 Å thick, with its lowest 50% of atoms held. In rev-vdW-DF2's tests of this slab with Cl, CO and an adatom, a finer k-mesh than the energies' moved an energy of adsorption by up to 0.03 eV (1.5%), a wider cell (where the site was the same) by 0.02 eV (0.8%), and more held layers by 0.02 eV (0.9%), where the percentages are of those energies' mean size. ", "method": "Plane-wave PAW DFT in our DFT code. rev-vdW-DF2 made the structures and vibrations, from starts that learned potentials proposed, and r²SCAN+rVV10, optB88-vdW and RPBE are single points on those structures. optB88-vdW is close kin to rev-vdW-DF2, so their agreement shows little. RPBE has no dispersion, so it binds large fragments too weakly, to the slab and to each other. A star marks what is adsorbed. Energies are electronic, with no zero-point energy unless they say so. PET-MAD ran with D3 dispersion. The slab is Mo100, with its lowest 50 atoms held, in a cell of 1.75 nm² by 25 Å, with a dipole correction. Its k-mesh is 2×2 shifted for structures and 3×3 for energies, which are extrapolated from a Gaussian smearing of 0.2 eV. Each energy had a search for lower electronic states. rev-vdW-DF2's also tested for a magnet, and the other methods have spin only where it found one. In a bond or a structure the slab's atoms are marked (s) and the layer's (l), and z is from the slab's highest atom under the layer alone. Atoms count as bonded within 1.22 times the sum of their covalent radii plus 0.1 Å, and hollows of different stacking aren't told apart. Wavenumbers are with the slab held still, so by the reduced mass the stretch of a bond to one of its atoms is too low, by up to about half where that atom is much the lighter. The layer is held still too, so the stretch of a heavy atom's bond to one of its light atoms can be several times too low. The layer's copies are spectators, and whatever the equation names is added to them. Every structure has that same count, which stay whole on the slab but are arranged anew, and its energy is taken against the layer alone, as its own search arranged it, which needn't be the lowest way. What is added can squeeze the spectators into the rest of a small cell, which can cost more than on a wide face at this coverage. Only a metal atom that is added, bare or in a complex, may bond to spectators, and not if one of its ligands is their like. Any other bond to one counts as another species, and so as another step. Whether such a layer would form, or last at a process's temperature, isn't tested here. Each reactant and product is at its lowest found, in a cell of its own with the whole layer. But Mo((CH3)3CN)2Cl2* was sought by landing the free molecule, so a lower form may lie behind a barrier. A path may pass through such a form, and the values still count from the given one.", "the_layer_alone_in_rev-vdW-DF2": {"copies_by_their_bonds": {"N to 3 Mo": 4}}, "search": "The learned potential PET-MAD began 18 scans and 40 guesses with the bonds half made, tried tops in 112 further arrangements of the spectators, and refined the lowest. A further search put DFT's top on the clean face among the spectators. DFT tried only the lowest few paths, and a lower one may exist. Moves between sites, of the spectators too, are taken to be faster than the step.", "known_errors": ["Against 15 barriers of small molecules on Ru, Rh, Ir and NiAl, derived from measurements (three are those of functionals that match molecular beams, one of them RPBE), the mean absolute error was 0.41 eV (46% of the mean size) in rev-vdW-DF2, 0.50 (55%) in r²SCAN+rVV10, 0.35 (39%) in optB88-vdW and 0.16 (18%) in RPBE. On average rev-vdW-DF2 put the 7 from the gas 0.56 eV (77%) too low, the 5 splittings on the surface 0.29 eV (31%) too low and the 3 recombinations 0.28 eV (22%) too high. In rev-vdW-DF2, 29 differences between them of over 0.2 eV (0.87 on average) were 58% off, and 86% had the right sign. So rev-vdW-DF2 missed our pass mark (0.2 eV and 25%, with differences under 50% off and 85% right in sign). RPBE met it. Trends between faces are barely tested. No measured case had a halogen, a precursor or a large ligand, or was on Mo or a silicide.", "In all 26 whole reactions that were checked against tabulated enthalpies (of metal halides, carbonyls and RuO₄), all four methods put the way from the gaseous precursor to the film too far uphill, by a mean 1.6 to 1.9 eV a molecule (47% to 57% of the mean size). Their spread doesn't show this error, and how it's shared among the steps is unknown.", "That check is of clean faces. Among spectators only two values were checked, water's binding among O on Ru and CO's barrier to burning among O on Rh (with 0.44 of a layer, against the measured 0.5), and the mean absolute error was 0.18 eV (20% of the mean size) in rev-vdW-DF2, 0.33 (37%) in r²SCAN+rVV10, 0.18 (21%) in optB88-vdW and 0.27 (30%) in RPBE. These are too few for a pass.", "A lower arrangement may exist. A fragment that is no step's reactant has seldom had such a start.", "Of 161 random states and tops on covered faces, a search twice as long from another seed found one lower by over 0.1 eV for 29 (18%), by 1.12 eV at most, and only a higher one for 25. It found one for 1 of the 2 that had none.", "In 14 random cases with no spin in the narrower cells, VASP's r²SCAN+rVV10 gave the saddles' heights over their two ends within 0.008 eV of this program's on average (1.0% of their mean size), and 0.04 eV at worst."], "outcome": "The top is a saddle that was converged on DFT's forces, with a negative curvature along its mode. DFT relaxations from its two sides gave the structures before and after it. Those could stop at 0.05 eV/Å, so either may be a shelf and no true minimum.", "top_above_the_reactants_eV": {"covered": {"r²SCAN+rVV10": 1.55, "optB88-vdW": 1.66, "RPBE": 2.03}, "clean": {"rev-vdW-DF2": 0.43, "r²SCAN+rVV10": 0.47, "optB88-vdW": 0.45, "RPBE": 0.76}}, "top_above_the_free_molecule_eV": {"covered": {"r²SCAN+rVV10": -2.59, "optB88-vdW": -1.9, "RPBE": 3.69, "signs": "differ, but only by RPBE's"}, "clean": {"rev-vdW-DF2": -5.1, "r²SCAN+rVV10": -5.66, "optB88-vdW": -5.09, "RPBE": -1.57}}, "rise_of_the_top_from_the_clean_face_eV": {"r²SCAN+rVV10": 3.06, "RPBE": 5.26, "signs": "agree"}, "entrance": "PET-MAD pressed the molecule through the layer onto the slab and lifted it off in several ways, and DFT relaxed only the highest point of the lowest one or two, with the height of its centre held and springs that keep its bonds from stretching far, which can raise it. A point whose layer then moved by over 0.8 Å is passed over, so the easiest way in may be lower. It lay 4.5 Å from the slab, and at -0.54 eV against the free molecule in rev-vdW-DF2. So no clear barrier over the gas was seen, but the potential may hide one further in. The layer moved by up to 0.3 Å in that relaxation, so a point further in may lie higher.", "rates": {"about": "By transition-state theory, at kT/h over the highest in free energy of the top and the two sides, with no tunnelling, diffusion or count of equivalent paths. Where two fragments meet, a constant is per site, and is to be multiplied by both coverages. The adsorbate's atoms vibrate harmonically on a rigid slab, with imaginary modes and those under 50 cm⁻¹ raised to that, which understates the entropy of what is loosely bound. They leave out the layer's own vibrations and the entropy of its arrangements. The products apart have no energy here, so no rise to them is counted.", "°C": [200, 300, 400], "forward": {"rev-vdW-DF2_zero_point_change_to_the_top_eV": -0.04, "rev-vdW-DF2_prefactor_over_the_top_at_300_°C_per_s": "1.4e+12", "log10_rate_constant_per_s": {"rev-vdW-DF2": [-3.8, -1.0, 1.0], "r²SCAN+rVV10": [-4.0, -1.1, 0.8], "optB88-vdW": [-5.2, -2.1, 0.0], "RPBE": [-9.1, -5.4, -2.8], "range": [5.3, 4.4, 3.8], "range_without_RPBE": [1.4, 1.1, 1.0]}}, "from_the_gas": {"about": "Of an ideal gas that is trapped at every collision, and then either leaves or takes this step, on 15 sites a nm². It assumes a free way to where the path begins, which may be a ready hole in the layer, so the real chance may be orders of magnitude lower.", "collisions_per_site_and_s_at_10_Pa": [4600.0, 4200.0, 3900.0], "log10_chance_per_collision_if_the_way_in_is_free": {"rev-vdW-DF2": [0.0, 0.0, 0.0], "r²SCAN+rVV10": [0.0, 0.0, 0.0], "optB88-vdW": [0.0, 0.0, 0.0], "RPBE": [-49.3, -42.4, -37.5], "range": [49.3, 42.4, 37.5], "range_without_RPBE": [0.0, 0.0, 0.0]}}}, "in_rev-vdW-DF2": {"apart": {"Mo((CH3)3CN)2Cl2*": "Mo to 3 Mo; N to 1 Mo (×2); Cl to 1 Mo; Cl to 3 Mo"}, "along_the_path": {"before": {"eV_against_the_top_on_the_structures_mesh": -0.71, "parting_Mo1–N15_Å": 2.04, "bonded": "Mo to 3 Mo; N to 2 Mo (×2); Cl to 3 Mo; Cl to 2 Mo"}, "top": {"eV_against_the_top_on_the_structures_mesh": 0.0, "parting_Mo1–N15_Å": 2.81, "bonded": "Mo to 4 Mo; N to 3 Mo; N to 2 Mo; Cl to 3 Mo; Cl to 2 Mo"}, "after": {"eV_against_the_top_on_the_structures_mesh": -0.31, "parting_Mo1–N15_Å": 3.56, "bonded": "Mo to 4 Mo; N to 3 Mo; N to 2 Mo; Cl to 3 Mo; Cl to 2 Mo"}}, "at_the_top": {"bonds_to_the_slab_Å": {"Mo1–Mo(s)": [2.42, 2.59, 2.64, 3.3], "N15–Mo(s)": [2.09, 2.2, 2.25], "N29–Mo(s)": [2.2, 2.22], "Cl30–Mo(s)": [2.43, 2.52, 2.54], "Cl31–Mo(s)": [2.61, 2.63]}, "own_bonds_Å": {"C2–C6": 1.52, "C6–N15": 1.5, "C16–C20": 1.55, "Mo1–N29": 2.06, "C20–N29": 1.51, "Mo1–Cl31": 2.65}, "bader_charge_e": -2.5, "bader_charges_e": {"Mo1": 0.65, "C2": -0.0, "C6": 0.33, "C7": 0.02, "C11": 0.01, "N15": -1.21, "C16": 0.01, "C20": 0.32, "C21": 0.0, "C25": -0.02, "N29": -1.15, "Cl30": -0.6, "Cl31": -0.62}, "work_function_eV": {"the_layer_alone": 3.71, "with_it": 3.21}, "wavenumbers_cm-1": "108i 85 101 105 113 135 137 146 148 164 179 186 187 190 203 214 215 223 239 261 262 276 290 310 313 325 369 400 406 423 448 474 481 510 517 549 564 744 778 834 872 890 895 900 916 923 936 990 994 998 1021 1127 1138 1180 1189 1206 1216 1306 1315 1332 1343 1358 1368 1386 1393 1400 1405 1415 1419 1431 1433 1436 1439 1450 1457 2732 2743 2834 2860 2924 2941 2958 2964 2967 2977 2990 3002 3021 3034 3061 3069 3075 3089", "to_the_nearest_spectators_Å": ["H4–H(l) 1.82", "Cl30–H(l) 2.46", "Cl31–H(l) 2.54"]}}, "notes": ["In RPBE the reactant lies above the free molecule at this structure, so barriers and rates from that state mean little there."], "doubts": ["Some of these results are doubtful; see the notes after them."], "notes_on_the_results": {"doubts": ["On PET-MAD 9 of 56 starts of Mo((CH3)3CN)2Cl2* broke up, so it may split where it reaches the slab, as most of those starts put it in a ready hole in the layer. Its state is only the lowest that stayed whole.", "In rev-vdW-DF2 1 of 5 starts of Mo((CH3)3CN)2Cl2* on the clean face didn't stay as they were. The lowest of those became Mo((CH3)3CN)2Cl* + Cl*, 0.01 eV below the given state, which may be short-lived.", "On PET-MAD 58 of 112 starts of Mo((CH3)3CN)2Cl2* on the clean face broke up, so it may split as it lands. Its state is only the lowest that stayed whole."]}, "run_times": ["a search for a fragment's layers with the learned potential PET-MAD (226 atoms): 4,236 s on 16 vCPUs (AMD EPYC).", "anneals by molecular dynamics, and relaxations with a learned potential, and not DFT (156 atoms): 129 s on one shared H100.", "relaxations with a learned potential, and not DFT (156 atoms): 2 s on one shared H100.", "rev-vdW-DF2 relaxation of a slab in our DFT code, 4 runs (156 atoms): 178 to 287 s each on 16 vCPUs (AMD EPYC).", "a run of our DFT code that needed more memory, 2 runs (156 to 187 atoms): 284 to 718 s each on 16 vCPUs (AMD EPYC, Intel Xeon).", "rev-vdW-DF2 single point on a slab in our DFT code, with a search for lower electronic states, 2 runs (156 to 187 atoms): 275 to 353 s each on 32 vCPUs (AMD EPYC).", "a search for a fragment's poses with the learned potential PET-MAD (131 atoms): 2,173 s on 16 vCPUs (AMD EPYC).", "a search for a step's saddles with the learned potential PET-MAD, 3 runs (131 to 187 atoms): 3,665 to 3,757 s each on 16 vCPUs (AMD EPYC, Intel Xeon).", "a search for a fragment's poses among spectators with the learned potential PET-MAD (187 atoms): 2,008 s on 16 vCPUs (AMD EPYC).", "rev-vdW-DF2 search for a saddle and its ends in our DFT code, with the learned potential PET-MAD choosing the steps, 2 runs (187 atoms): 1,258 to 5,897 s each on 16 vCPUs (AMD EPYC).", "r²SCAN+rVV10 single point on a slab in our DFT code, with a search for lower electronic states, 2 runs (156 to 187 atoms): 318 to 372 s each on 16 vCPUs (AMD EPYC).", "optB88-vdW single point on a slab in our DFT code, with a search for lower electronic states, 2 runs (156 to 187 atoms): 126 to 171 s each on 16 vCPUs (AMD EPYC).", "RPBE single point on a slab in our DFT code, with a search for lower electronic states, 2 runs (156 to 187 atoms): 115 to 202 s each on 16 vCPUs (AMD EPYC, Intel Xeon).", "rev-vdW-DF2 single point on a slab in our DFT code, with a search for lower electronic states (156 atoms): 101 s on 16 vCPUs (AMD EPYC).", "rev-vdW-DF2 force constants of an adsorbate by finite differences in our DFT code, 6 runs (187 atoms): 1,288 to 4,658 s each on 16 vCPUs (AMD EPYC, Intel Xeon)."]}